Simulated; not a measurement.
{"formula": "LiBa3NbO6", "space_group": "R-3c", "property": "relaxed structure and formation energy", "method": {"name": "r²SCAN", "program": "dft", "known_error": "On oxides and halides in our tests, it missed measured formation enthalpies by 0.07 eV per atom and volumes by 1% on average. Its competing phases and elements may have used any of our builds. Put on one zero, their energies agreed within 0.13 meV per atom in nine of ten, but about one magnetic run in fifty ended in another state."}, "notes": ["A learned potential took the relaxation's first steps, and DFT finished it. No distortion of lower symmetry was looked for, except any that an order of spins or orbitals brings, so the crystal may be unstable against one.", "The hull is built from a list of measured and predicted phases of these elements, in the same method. Most of those were relaxed by a learned potential and then loosely by DFT, which in a few left the potential's cell as it was.", "In our tests the cohesive energies of 22 transition metals missed by 0.4 eV per atom on average, and a compound carries its elements' errors in proportion.", "The formation energy is relative to bcc Li, bcc Ba, bcc Nb and O₂ molecules.", "Our list of phases has no other structure of this formula, so none was compared.", "In a wide-gap oxide of Ti, V, Nb, Ta, Mo or W, the gap in r²SCAN is typically 0 to 15% below the measured edge of absorption, by our tests."], "values": {"formation_energy_eV_per_atom": -2.933, "energy_above_hull_meV_per_atom": 0, "cohesive_energy_eV_per_atom": 5.77, "band_gap_eV": 3.57, "gap_is_direct": true, "least_direct_gap_eV": 3.57, "density_g_per_cm3": 5.7, "volume_Å3_per_atom": 16.09, "magnetic_order": "none", "dimensions_of_bonding": 3, "is_polar": false, "nearest_neighbours_Å": {"Nb–O": 2.01, "Li–O": 2.35, "Ba–O": 2.65}, "neighbours": {"Li": "6 O at 2.35 Å [distorted LiO₆ trigonal prism]", "Ba": "8 O at 2.65 to 3.00 Å", "Nb": "6 O at 2.01 Å [NbO₆ octahedron]", "O": "1 Nb at 2.01 Å, 1 Li at 2.35 Å and 4 Ba at 2.65 to 3.00 Å"}, "shortest_distances_of_other_pairs_Å": {"Li–Nb": 2.88, "Ba–Nb": 3.48, "Li–Ba": 3.64, "Ba–Ba": 3.85}, "lowest_mixture_of_other_formulas": [{"formula": "Ba6Nb2O11", "space_group": "P1", "share_of_atoms": 0.864, "formation_energy_eV_per_atom": -3.081, "structure_is_by_analogy": true}, {"formula": "Li2O", "space_group": "Fm-3m", "share_of_atoms": 0.136, "formation_energy_eV_per_atom": -1.982, "structure_is_from": "the Materials Project"}], "energy_above_that_mixture_meV_per_atom": -2}, "structure": {"cell": {"a": 10.324, "c": 11.508}, "sites": [["Li", "6a", 0, 0, 0.25], ["Ba", "18e", 0.3529, 0, 0.25], ["Nb", "6b", 0, 0, 0], ["O", "36f", 0.0205, 0.1665, 0.3971]], "relaxed_in": "r²SCAN", "before_relaxation": {"source": "a guess, made by putting other elements into another crystal's structure, and relaxing or resizing it with learned potentials", "space_group": "R-3c", "cell": {"a": 10.301, "c": 11.539}, "sites": [["Li", "6a", 0, 0, 0.25], ["Ba", "18e", 0.3516, 0, 0.25], ["Nb", "6b", 0, 0, 0], ["O", "36f", 0.0192, 0.1662, 0.3972]]}}, "notes_on_the_results": {"notes": ["Through its 6 O, Li shares faces with 2 Nb, edges with 9 Ba, and corners with 6 Ba. Through its 8 O, Ba shares faces with 4 Ba and 2 Nb, edges with 3 Li and 4 Ba, and corners with 2 Li, 4 Ba and 2 Nb. Through its 6 O, Nb shares faces with 2 Li and 6 Ba, and corners with 6 Ba.", "The relaxed crystal is itself among the listed phases, one built by analogy with a form of LiSr₃NbO₆.", "No moments survive from a start with parallel spins.", "The band gap is direct, at the zone-boundary point k = (0.5, 0.5, 0). The valence bands are as high at a point near k = (0, 0.28, 0.92), to within 0.01 eV. Here k is in the reciprocal axes of the conventional cell."]}, "run_times": {"relaxation_and_ground_state": ["The learned potential PET-MAD, first guess at the structure, which DFT may not use (22 atoms): 13 s on 4 vCPUs (AMD EPYC).", "r²SCAN single point, 2 runs (22 atoms): 26 s (32 k-points, spin-polarised) and 42 s (128 k-points) on 4 vCPUs (Intel Xeon).", "r²SCAN relaxation (22 atoms, 32 k-points, 5 steps): 5 s on 16 vCPUs (AMD EPYC).", "r²SCAN single point with band energies, 3 runs (22 atoms, 32 k-points): from 5 s to 9 s (both of those: bands at 26 k-points) on 16 vCPUs, summing to 20 s.", "Together these used 12 vCPU-minutes."]}}